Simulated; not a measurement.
{"formula": "CaAlB3O7", "space_group": "Cmme", "property": "Seebeck coefficient against doping and temperature", "of": {"carriers": "holes"}, "method": {"name": "Boltzmann equation at a constant relaxation time, on r²SCAN's bands with spin–orbit coupling", "program": "The DFT code and BoltzTraP2 26.3.1"}, "notes": ["BoltzTraP2 interpolated the bands from 236 k-points that symmetry leaves distinct, and misses further points near the edges by about 1 meV.", "Each mass is that of one parabolic band with as many holes and the same conductivity or Seebeck coefficient.", "The values without an axis are for grains of all orientations side by side.", "While one sign of carrier conducts, the coefficient depends on how the relaxation time changes with energy, and not on its length. The second set of values has scattering in proportion to the density of states, which in doped crystals missed measurements by more, nearly always falling short, and sometimes had the wrong sign.", "Doping only moves the Fermi level in the static crystal's bands, which is crude at 10²¹ per cm³. Phonon drag and polarons are left out, and whether the crystal can be so doped or so heated isn't calculated.", "The remaining notes are on the crystal's structure and ground state.", "The gap in r²SCAN is typically 20 to 30% too narrow, by our tests."], "caution": "Some of these results are doubtful; see the notes after them.", "values": {"net_doping_per_cm3": [1e+18, 1e+19, 1e+20, 1e+21], "seebeck_coefficient_microvolt_per_K": {"300 K": [754, 555, 358, 162], "600 K": [808, 610, 412, 213], "900 K": [841, 642, 444, 246]}, "seebeck_coefficient_with_scattering_by_density_of_states_microvolt_per_K": {"300 K": [722, 524, 330, 152], "600 K": [785, 587, 388, 190], "900 K": [814, 615, 417, 217]}, "seebeck_coefficient_by_axis_microvolt_per_K": {"a": {"300 K": [756, 557, 360, 165], "600 K": [808, 610, 412, 212], "900 K": [838, 639, 441, 242]}, "b": {"300 K": [760, 562, 364, 173], "600 K": [838, 639, 441, 246], "900 K": [880, 682, 484, 287]}, "c": {"300 K": [743, 544, 346, 146], "600 K": [791, 592, 394, 194], "900 K": [826, 628, 430, 232]}}, "conductivity_over_relaxation_time_1e18_per_ohm_m_s": {"300 K": [0.011, 0.11, 1.1, 10], "600 K": [0.0089, 0.089, 0.89, 8.5], "900 K": [0.0072, 0.072, 0.71, 6.8]}, "conductivity_over_relaxation_time_by_axis_1e18_per_ohm_m_s": {"a": {"300 K": [0.024, 0.23, 2.3, 23], "600 K": [0.02, 0.2, 2.0, 19], "900 K": [0.016, 0.16, 1.6, 15]}, "b": {"300 K": [0.0027, 0.027, 0.26, 2.6], "600 K": [0.0026, 0.026, 0.25, 2.5], "900 K": [0.0024, 0.024, 0.24, 2.4]}, "c": {"300 K": [0.0059, 0.058, 0.58, 5.4], "600 K": [0.0043, 0.043, 0.43, 4.0], "900 K": [0.0032, 0.032, 0.32, 3.0]}}, "fermi_level_below_the_valence_band_top_eV": {"300 K": [-0.16, -0.1, -0.04, 0.03], "600 K": [-0.38, -0.26, -0.14, -0.01], "900 K": [-0.62, -0.44, -0.26, -0.07]}, "conductivity_mass_in_electron_masses": {"300 K": [2.6, 2.6, 2.7, 2.8], "600 K": [3.2, 3.2, 3.2, 3.3], "900 K": [3.9, 3.9, 4.0, 4.1]}, "seebeck_mass_in_electron_masses": {"300 K": [7.5, 7.5, 7.5, 6.8], "600 K": [5.7, 5.7, 5.7, 5.4], "900 K": [4.9, 4.9, 4.9, 4.7]}, "highest_power_factor_over_relaxation_time_1e10_W_per_m_K2_s": {"300 K": 27, "600 K": 39, "900 K": 41}, "doping_at_that_power_factor_per_cm3": {"300 K": 9e+20, "600 K": 1e+21, "900 K": 1e+21}, "seebeck_coefficient_at_that_power_factor_microvolt_per_K": {"300 K": 175, "600 K": 213, "900 K": 246}, "gap_of_these_bands_eV": 5.94}, "structure": {"cell": {"a": 7.958, "b": 11.718, "c": 4.368}, "sites": [["Ca", "4e", 0.25, 0.25, 0], ["Al", "4c", 0, 0, 0], ["B", "4b", 0.25, 0, 0.5], ["B", "8m", 0, 0.1367, 0.4578], ["O", "4g", 0, 0.25, 0.329], ["O", "8m", 0, 0.1313, 0.7762], ["O", "16o", 0.1465, 0.073, 0.3]], "relaxed_in": "r²SCAN", "starting_structure": "a measured one from the Crystallography Open Database"}, "ground_state": {"method": "r²SCAN", "program": "dft", "energy_above_hull_meV_per_atom": 0, "magnetic_order": "none"}, "notes_on_the_results": {"notes": ["The bands have a gap of 5.94 eV, against a gap of 5.94 eV without spin–orbit coupling.", "Within 0.3 eV of their top, the valence bands have maxima at Γ (one valley), at a point near k = (0, 0.53, 0.5) (one valley, 0.01 eV lower), at the zone-boundary point k = (0, 1, 0.5) (one valley, 0.13 eV lower), at the zone-boundary point k = (0, 1, 0) (one valley, 0.13 eV lower) and further off at other points. Here k is in the reciprocal axes of the conventional cell. Valleys with a barrier of under 15 meV between them count as one.", "The highest power factor is sought among the dopings of 10¹⁷ to 10²¹ per cm³ that give the coefficient the carriers' own sign, and leave the Fermi level within 0.5 eV of the gap. At 600 and 900 K it is still rising at one of those limits."], "on_the_method": {"known_error": "In our only tests with gaps over 1 eV in r²SCAN, on three oxides and TiCoSb, whose gaps reach 2.2 eV, it fell short of all 14 measured coefficients, typically by a third."}}, "run_times": {"this_property": ["r²SCAN+SOC single point with band energies, 3 runs (24 atoms, 54 k-points): from 22 s (bands at 48 k-points) to 74 s (bands at 31 k-points) on 16 vCPUs (AMD EPYC), summing to 2.4 min.", "BoltzTraP2, band interpolation and Boltzmann transport (24 atoms, 14 bands, 236 irreducible k-points): 6 s on 4 vCPUs (Intel Xeon).", "BoltzTraP2, band interpolation and search for valleys (24 atoms, 14 bands, 236 irreducible k-points): 2 s on 4 vCPUs (Intel Xeon).", "Together these used 39 vCPU-minutes."]}}